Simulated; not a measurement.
{"formula": "Ag5Ga2Al4", "space_group": "C2/m", "property": "plasma frequency and Fermi velocity", "method": {"name": "r²SCAN", "program": "The DFT code and BoltzTraP2 26.3.1", "known_error": "In our tests on 28 metals, its plasma frequencies missed the measured ones by 13% in the median and were mostly too high, most of all in the magnets Fe and FeSn, at 1.7 and 2.6 times the measured."}, "notes": ["BoltzTraP2 interpolated the bands from 6177 irreducible k-points. The sums over the Fermi surface are at 300 K, without spin–orbit coupling. The plasma frequency is Drude's, unscreened. All electrons are taken to have one mean free path λ, which isn't calculated. Correlations that make electrons heavier are left out."], "values": {"plasma_frequency_eV": 5.05, "rms_fermi_velocity_1e5_m_per_s": 7.75, "resistivity_times_mean_free_path_1e-16_ohm_m2": 16.2, "lowest_plasma_frequency_eV": 4.52, "highest_plasma_frequency_eV": 5.31, "resistivity_times_mean_free_path_along_best_axis_1e-16_ohm_m2": 14.4, "resistivity_times_mean_free_path_along_worst_axis_1e-16_ohm_m2": 19.2}, "structure": {"cell": {"a": 18.868, "b": 3.008, "c": 7.147, "beta": 100.82}, "sites": [["Ag", "2a", 0, 0, 0], ["Ag", "4i", 0.2508, 0, 0.1764], ["Ag", "4i", 0.3756, 0, 0.8183], ["Ga", "4i", 0.3695, 0, 0.4559], ["Al", "4i", 0.1302, 0, 0.8627], ["Al", "4i", 0.494, 0, 0.3111]], "relaxed_in": "r²SCAN", "starting_structure": "a calculated one from the Alexandria database"}, "ground_state": {"method": "r²SCAN", "program": "dft", "energy_above_hull_meV_per_atom": 109, "magnetic_order": "none"}, "notes_on_the_results": {"notes": ["The plasma frequency is 5.31 eV at 15° from the normal to the bc plane, 5.29 along b and 4.52 at 15° from c, with a root mean square of 5.05. On their own k-mesh, these sums have 0.29 states per eV and atom at the Fermi level.", "The resistivity times λ is 14.4 × 10⁻¹⁶ Ω m² along b, 15.9 at 9° from the normal to the bc plane and 19.2 at 9° from c, with a harmonic mean of 16.2."]}, "run_times": {"this_property": ["r²SCAN single point with band energies, 15 runs (11 atoms, 270 k-points): from 9 s (bands at 320 k-points) to 42 s (bands at 1,030 k-points) on 16 vCPUs, summing to 5.1 min.", "BoltzTraP2, band interpolation and Boltzmann transport, 4 runs (11 atoms, 6 bands): from 17 s (111 irreducible k-points) to 60 s (2,321 irreducible k-points) on 4 vCPUs (AMD EPYC), summing to 2.1 min.", "BoltzTraP2, band interpolation and Boltzmann transport (11 atoms, 6 bands, 6,177 irreducible k-points): 91 s on 32 vCPUs (Intel Xeon).", "Together these used 2.3 vCPU-hours."]}}